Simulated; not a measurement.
{"formula": "SrCu3Sn4O12", "space_group": "Im-3", "property": "Bader charges", "method": {"name": "r²SCAN, with Bader's analysis of the density", "program": "our DFT code", "known_error": "In our tests on over 100 crystals, our DFT code's and VASP's mean charges of an element differed by 0.01 e in the median, and by about 0.3 e at most, in perchlorates, where our DFT code's match a calculation with all the electrons."}, "notes": ["A Bader charge is not an oxidation state: in a salt it's usually smaller, and in an alloy it also counts how the atoms share the space.", "Our own script averages the atoms' charges, and gives any maximum of the density on a bond between two like atoms of a non-metal or metalloid to those atoms.", "The values leave out spin–orbit coupling.", "The remaining notes are on the crystal's structure and ground state.", "r²SCAN can choose the wrong magnetic order, or give one to a crystal that really has none."], "caution": "The crystal's structure or ground state is in some doubt; see the notes after the results.", "values": {"mean_charges_e": {"Sr": 1.6, "Cu": 1.19, "Sn": 2.59, "O": -1.29}, "mean_basin_volumes_Å3": {"Sr": 14.7, "Cu": 10.2, "Sn": 9.7, "O": 12.0}}, "structure": {"cell": {"a": 7.695}, "sites": [["Sr", "2a", 0, 0, 0], ["Cu", "6b", 0, 0.5, 0.5], ["Sn", "8c", 0.25, 0.25, 0.25], ["O", "24g", 0, 0.1726, 0.3097]], "relaxed_in": "r²SCAN", "starting_structure": "a calculated one from the Materials Project"}, "ground_state": {"method": "r²SCAN", "program": "our DFT code", "energy_above_hull_meV_per_atom": 23, "magnetic_order": "ferromagnetic"}, "notes_on_the_results": {"notes": ["The remaining notes are on the crystal's structure and ground state.", "Without a U, the gap in r²SCAN of a compound with moments on an open d shell can be several times too narrow."]}, "run_times": {"this_property": ["Our DFT code, r²SCAN single point with Bader charges (20 atoms, 6×6×6 k-mesh, spin-polarised): 13 s on 16 vCPUs (AMD EPYC)."]}}